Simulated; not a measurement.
{"material": "amorphous SiO₂/largely crystalline HfO₂ with an oxide layer of 75% Ba and 25% Dy", "family": "dipole layers between amorphous silica and largely crystalline hafnia", "design": {"dopant": "Ba", "codopant": "Dy", "share": 25}, "added_cations_1e14_per_cm2": {"Ba": 5.44, "Dy": 1.81}, "method": "Learned potentials made this structure. NEP89 quenched the two films, and PET-MAD relaxed them, and then, with every mass set to 25 u, melted the middle of the stack at 5000 K, held it at 3200 K for 4.5 ps, cooled it to 1400 K in 9 ps and then to 100 K, and relaxed it. r²SCAN in our DFT code at 500 eV (PAW, Γ point, dipole correction) then relaxed it for up to 12 steps, towards 0.12 eV/Å. Atoms tagged 0 stayed where the potentials put them, and those tagged 2 moved as one body. The undoped stacks' and crystalline oxides' values were calculated beforehand in our DFT code, with the same PAW files. A threshold shift is the vacuum step of a blank, which is the same stack with a layer of HfO₂, less this stack's. The learned potential is poor for open 4f shells, so it melted Y in place of Dy, and only the DFT relaxation tells the two apart. There Dy is trivalent, with its 4f electrons held in the core, so their levels are left out of the gap.", "check_against_measurements": "This method missed its check: for six elements, differences between mean shifts were 0.32 V off, where 0.25 was allowed and predicting no change gives 0.44. That supports a large change's direction, and not its size. The other quantities are unchecked. No measured shift was compared for Ba. Measured with Dy alone, in other stacks: about −0.25 V from a 1 nm cap, of which an unknown share reached the interface (Van Elshocht et al., Journal of Vacuum Science and Technology B 27, 209, 2009).", "limits": "There is no silicon channel, gate metal or fixed charge, and the layer was put at the interface by hand. The potentials have no explicit long-range electrostatics. PET-MAD's energies favour large dipoles more than r²SCAN's do, so it probably exaggerates differences between layers. The slab's free faces can set its gap. The melt's height is fixed by an assumed volume for each oxide, which the added thickness mostly repeats.", "note": "This is one small glass. Its step scatters from glass to glass by 0.6 to 1.2 V, depending on the layer, so only the mean of many is a prediction. A state's shares are as our DFT code divides it among the atoms, and another division would give other shares.", "caution": "Some of these results are doubtful; see the notes after them.", "zero_of_the_shifts": "The blank only adds HfO₂ to HfO₂, which should shift nothing, yet its vacuum step lies 0.26 ± 0.05 V from that of the stack with no layer, for an unknown cause. So the zero of these shifts is unsure by about that much, and those from the blank were mostly more negative than the measured ones.", "threshold_shift_of_all_cells_V": {"mean": -1.202, "standard_error": 0.08, "cells": 128, "mean_from_the_stack_with_no_layer": -0.937}, "r2SCAN": {"vacuum_step_hafnia_less_silica_eV": -0.667, "slab_gap_eV": 3.468, "highest_filled_state_shares": {"Si": 0.0, "O": 0.95, "Hf": 0.02, "Ba": 0.02, "Dy": 0.01}, "lowest_empty_state_shares": {"Si": 0.0, "O": 0.39, "Hf": 0.61, "Ba": 0.0, "Dy": 0.0}, "threshold_shift_V": -1.127, "largest_force_left_eV_per_angstrom": 0.111, "dopants": {"Ba": {"effective_coordination_number": 5.57, "oxygen_bond_angstrom": 2.694, "share_of_its_oxygens_on_Si": 0.78, "share_of_its_oxygens_on_Hf": 0.3}, "Dy": {"effective_coordination_number": 5.84, "oxygen_bond_angstrom": 2.282, "share_of_its_oxygens_on_Si": 0.5, "share_of_its_oxygens_on_Hf": 0.67}}, "Si_O_Si_bridges": 37, "oxygens_on_one_Si": 20, "O_O_bonds": 0}, "structure_from_the_learned_potentials": {"cell_angstrom": [10.5, 10.5, 30.0], "elements": "Si O O Si O O Si O O O O O O O O O O O Si Si O Si O O O O Si Si O O Si O O Si Si O Si O Si Si O O O O Si Si O O O O O O O Si Si O O O Si Si Si O O Si O O O Si O O O Si O O O O Hf O O O O Hf O O O O Hf O O O O O O Hf O Hf O O Hf O O O O Hf Hf Hf Hf Hf O Hf Hf Hf Hf O Hf Hf Hf O Hf O O O O Hf O Hf O O O O O O O O O O Hf O O Hf O Hf O O Ba Ba Dy Ba Dy O O O O Ba O O O Ba Ba O O", "tags": "00100110100011011001000010011011101100100111100001101101110010010111010111121121111211222212122221221222112121112122112211122111221212221122211211111111111111111", "positions_angstrom": [[9.808, 4.388, 6.263], [6.827, 3.411, 8.057], [9.814, 5.844, 13.829], [0.954, 9.727, 6.71], [6.502, 7.398, 5.714], [6.182, 4.02, 10.705], [3.508, 4.83, 9.632], [2.878, 5.903, 8.619], [8.614, 7.789, 9.994], [0.759, 0.532, 5.725], [5.803, 4.938, 6.266], [9.678, 7.114, 7.718], [2.741, 4.938, 14.685], [4.928, 6.146, 15.172], [9.866, 4.404, 7.878], [3.712, 8.383, 9.747], [8.612, 6.821, 15.893], [4.779, 7.23, 7.552], [6.358, 0.833, 6.698], [8.193, 7.525, 17.305], [8.28, 4.0, 5.869], [10.03, 7.358, 6.155], [0.396, 3.266, 5.77], [7.738, 0.859, 7.597], [4.646, 4.953, 12.756], [0.888, 8.255, 6.029], [6.811, 3.658, 6.46], [8.821, 9.227, 10.808], [0.62, 0.957, 10.883], [4.859, 0.7, 7.415], [10.06, 3.308, 9.038], [2.322, 10.114, 11.835], [2.723, 2.287, 11.494], [3.263, 0.778, 7.849], [5.849, 3.074, 9.368], [2.587, 4.754, 10.95], [3.914, 7.117, 8.895], [10.159, 9.804, 7.732], [8.179, 1.797, 17.54], [6.037, 6.415, 6.91], [4.265, 3.652, 8.876], [0.602, 3.736, 12.385], [5.84, 1.597, 9.843], [8.92, 3.01, 10.018], [4.365, 4.829, 14.426], [0.844, 1.93, 6.575], [7.196, 6.24, 8.068], [6.655, 10.052, 5.717], [10.175, 5.834, 5.588], [1.052, 3.335, 9.646], [4.677, 5.943, 10.194], [2.39, 1.992, 7.138], [10.289, 9.074, 11.596], [2.256, 0.896, 10.808], [7.415, 8.677, 6.112], [0.377, 0.341, 13.621], [6.836, 6.191, 12.0], [3.072, 0.786, 9.445], [9.21, 0.554, 8.244], [8.287, 7.394, 8.487], [9.996, 6.007, 15.422], [6.299, 2.237, 5.854], [8.869, 8.301, 5.467], [0.648, 10.347, 12.16], [10.222, 1.77, 7.775], [0.787, 6.93, 15.758], [2.83, 8.269, 14.721], [5.623, 5.335, 11.508], [7.6, 8.695, 7.754], [8.904, 0.008, 9.744], [2.43, 9.941, 7.378], [1.613, 3.464, 11.223], [9.85, 8.044, 20.777], [7.708, 8.654, 19.621], [3.899, 5.812, 18.548], [6.255, 9.059, 24.521], [4.827, 2.089, 16.48], [2.739, 7.905, 20.605], [2.757, 9.062, 24.523], [8.534, 2.77, 18.888], [5.548, 10.487, 16.583], [9.77, 9.424, 19.329], [3.651, 3.092, 17.708], [4.502, 6.656, 22.519], [0.966, 8.291, 18.906], [4.411, 0.406, 18.81], [4.5, 2.658, 24.095], [9.753, 6.62, 24.48], [1.004, 9.381, 22.71], [2.753, 3.807, 24.533], [6.696, 8.091, 17.142], [6.251, 1.365, 24.466], [5.204, 9.628, 13.76], [2.754, 10.496, 22.99], [0.996, 1.41, 22.51], [6.256, 10.496, 22.993], [4.499, 1.406, 22.51], [9.715, 0.557, 20.741], [9.755, 0.0, 22.996], [9.755, 9.064, 24.528], [9.704, 5.472, 20.739], [4.504, 9.379, 22.704], [8.004, 1.409, 22.514], [4.505, 7.912, 24.1], [1.176, 1.521, 20.33], [7.705, 1.618, 20.418], [1.001, 2.658, 24.1], [4.411, 6.672, 20.28], [6.248, 3.807, 24.523], [1.02, 6.819, 20.343], [8.094, 6.861, 20.435], [2.669, 4.198, 19.082], [8.006, 7.912, 24.1], [4.858, 8.428, 19.433], [6.252, 5.247, 22.999], [2.752, 5.248, 23.006], [6.122, 9.606, 18.398], [1.207, 5.608, 18.686], [1.004, 7.914, 24.105], [9.752, 1.368, 24.471], [6.286, 5.948, 20.78], [2.76, 0.193, 20.87], [9.451, 1.502, 16.646], [9.754, 5.25, 23.006], [8.007, 6.658, 22.518], [2.824, 9.345, 19.143], [6.118, 2.766, 20.343], [6.264, 0.225, 20.85], [8.004, 4.132, 22.713], [8.008, 9.381, 22.708], [2.735, 5.383, 20.874], [2.754, 6.619, 24.476], [7.771, 0.494, 18.585], [2.75, 1.365, 24.461], [1.003, 4.134, 22.718], [6.257, 6.617, 24.471], [4.086, 9.736, 15.311], [2.942, 2.717, 20.483], [4.499, 4.13, 22.708], [8.002, 2.661, 24.1], [9.751, 3.809, 24.532], [4.566, 1.537, 20.431], [0.861, 3.072, 19.132], [1.0, 6.661, 22.522], [1.682, 6.737, 12.987], [5.309, 10.047, 11.176], [9.814, 4.5, 18.433], [6.938, 7.805, 14.01], [2.991, 6.722, 16.356], [8.429, 6.344, 18.439], [10.069, 4.605, 16.25], [4.916, 3.388, 14.948], [9.227, 8.778, 17.475], [8.543, 4.11, 12.332], [3.205, 8.821, 17.226], [6.787, 2.359, 16.952], [7.665, 9.381, 11.857], [0.642, 9.673, 16.008], [1.118, 2.746, 14.975], [3.252, 1.025, 15.53], [1.078, 0.194, 18.853]]}, "structure_after_r2SCAN": {"cell_angstrom": [10.5, 10.5, 30.0], "elements": "Si O O Si O O Si O O O O O O O O O O O Si Si O Si O O O O Si Si O O Si O O Si Si O Si O Si Si O O O O Si Si O O O O O O O Si Si O O O Si Si Si O O Si O O O Si O O O Si O O O O Hf O O O O Hf O O O O Hf O O O O O O Hf O Hf O O Hf O O O O Hf Hf Hf Hf Hf O Hf Hf Hf Hf O Hf Hf Hf O Hf O O O O Hf O Hf O O O O O O O O O O Hf O O Hf O Hf O O Ba Ba Dy Ba Dy O O O O Ba O O O Ba Ba O O", "tags": "00100110100011011001000010011011101100100111100001101101110010010111010111121121111211222212122221221222112121112122112211122111221212221122211211111111111111111", "positions_angstrom": [[9.808, 4.388, 6.263], [6.827, 3.411, 8.057], [9.852, 6.077, 13.452], [0.954, 9.727, 6.71], [6.502, 7.398, 5.714], [6.157, 4.022, 10.689], [3.538, 4.846, 9.616], [2.878, 5.903, 8.619], [8.652, 7.809, 9.972], [0.759, 0.532, 5.725], [5.803, 4.938, 6.266], [9.678, 7.114, 7.718], [2.751, 5.234, 14.447], [4.936, 6.379, 15.042], [9.866, 4.404, 7.878], [3.619, 8.374, 9.734], [8.697, 7.175, 15.502], [4.779, 7.23, 7.552], [6.358, 0.833, 6.698], [8.287, 7.909, 16.896], [8.28, 4.0, 5.869], [10.03, 7.358, 6.155], [0.396, 3.266, 5.77], [7.738, 0.859, 7.597], [4.709, 5.316, 12.606], [0.888, 8.255, 6.029], [6.811, 3.658, 6.46], [8.85, 9.24, 10.776], [0.677, 0.994, 10.676], [4.859, 0.7, 7.415], [10.07, 3.33, 9.055], [2.307, 10.202, 11.82], [2.741, 2.346, 11.449], [3.263, 0.778, 7.849], [5.849, 3.086, 9.358], [2.648, 4.803, 10.952], [3.914, 7.117, 8.895], [10.159, 9.804, 7.732], [8.282, 2.19, 17.084], [6.037, 6.415, 6.91], [4.265, 3.652, 8.876], [0.608, 3.762, 12.332], [5.875, 1.603, 9.787], [8.932, 3.039, 10.038], [4.37, 5.098, 14.242], [0.844, 1.93, 6.575], [7.196, 6.24, 8.068], [6.655, 10.052, 5.717], [10.175, 5.834, 5.588], [1.075, 3.423, 9.618], [4.756, 5.988, 10.052], [2.39, 1.992, 7.138], [10.344, 9.121, 11.496], [2.309, 0.954, 10.766], [7.415, 8.677, 6.112], [0.252, 0.562, 13.397], [7.021, 6.244, 11.741], [3.171, 0.797, 9.441], [9.21, 0.554, 8.244], [8.287, 7.394, 8.487], [10.05, 6.316, 15.025], [6.299, 2.237, 5.854], [8.869, 8.301, 5.467], [0.621, 10.463, 12.007], [10.222, 1.77, 7.775], [0.826, 7.255, 15.339], [2.895, 8.544, 14.408], [5.737, 5.445, 11.366], [7.6, 8.695, 7.754], [8.893, 0.03, 9.736], [2.43, 9.941, 7.378], [1.641, 3.532, 11.192], [9.966, 8.501, 20.327], [7.811, 9.094, 19.213], [4.028, 6.239, 18.15], [6.376, 9.537, 24.065], [4.885, 2.343, 16.198], [2.839, 8.369, 20.155], [2.878, 9.54, 24.066], [8.658, 3.167, 18.417], [5.673, 10.798, 16.155], [9.867, 9.874, 18.894], [3.705, 3.488, 17.328], [4.622, 7.134, 22.062], [1.072, 8.751, 18.445], [4.553, 0.93, 18.299], [4.621, 3.136, 23.638], [9.874, 7.098, 24.023], [1.124, 9.859, 22.253], [2.874, 4.285, 24.076], [6.781, 8.448, 16.761], [6.372, 1.844, 24.009], [5.272, 9.817, 13.431], [2.875, 10.974, 22.533], [1.117, 1.889, 22.053], [6.376, 10.975, 22.536], [4.62, 1.884, 22.053], [9.841, 1.008, 20.292], [9.876, 0.478, 22.539], [9.876, 9.542, 24.071], [9.839, 5.927, 20.294], [4.625, 9.857, 22.247], [8.125, 1.888, 22.057], [4.626, 8.39, 23.643], [1.301, 1.966, 19.881], [7.826, 2.054, 19.964], [1.122, 3.136, 23.643], [4.53, 7.14, 19.847], [6.369, 4.285, 24.066], [1.134, 7.28, 19.886], [8.204, 7.312, 20.004], [2.777, 4.645, 18.676], [8.127, 8.391, 23.644], [4.963, 8.914, 19.047], [6.373, 5.725, 22.542], [2.873, 5.726, 22.549], [6.248, 10.016, 17.981], [1.337, 6.069, 18.205], [1.125, 8.393, 23.648], [9.872, 1.846, 24.014], [6.399, 6.404, 20.344], [2.906, 0.66, 20.402], [9.532, 1.91, 16.161], [9.874, 5.728, 22.55], [8.128, 7.137, 22.061], [2.931, 9.8, 18.711], [6.258, 3.222, 19.878], [6.371, 0.688, 20.376], [8.125, 4.611, 22.256], [8.129, 9.859, 22.251], [2.839, 5.861, 20.433], [2.875, 7.098, 24.019], [7.916, 0.892, 18.144], [2.87, 1.843, 24.004], [1.124, 4.612, 22.261], [6.378, 7.095, 24.014], [4.158, 10.021, 14.966], [3.055, 3.184, 20.081], [4.62, 4.608, 22.251], [8.123, 3.139, 23.643], [9.872, 4.288, 24.075], [4.692, 2.024, 19.972], [0.97, 3.524, 18.714], [1.12, 7.139, 22.065], [1.743, 7.034, 12.661], [5.381, 10.02, 10.961], [9.91, 4.939, 18.068], [6.868, 7.873, 13.779], [2.998, 7.041, 16.064], [8.53, 6.753, 18.038], [10.103, 4.946, 15.899], [4.935, 3.642, 14.656], [9.302, 9.166, 17.065], [8.563, 4.059, 12.417], [3.352, 9.172, 16.857], [6.865, 2.708, 16.527], [7.708, 9.417, 11.822], [0.758, 9.944, 15.649], [1.222, 3.012, 14.866], [3.323, 1.305, 15.213], [1.205, 0.659, 18.392]]}, "notes_on_the_results": {"known_limit": "Where our DFT code holds a lanthanide's 4f shell in the core, it uses pslibrary's PAW files with an added f projector. That projector was set by agreement with VASP, so a repeat in VASP isn't wholly independent. "}, "run_times": ["melt and quench of 2 cells with the learned potential PET-MAD, 64 runs (161 atoms): 2,192 to 5,043 s each on 4 vCPUs (AMD EPYC, Intel Xeon).", "r²SCAN relaxation in our DFT code, 128 runs (161 atoms): 113 to 1,314 s each on 16 vCPUs (AMD EPYC, Intel Xeon).", "HSE06 single point in our DFT code, 4 runs (161 atoms): 537 to 1,134 s each on 16 vCPUs (AMD EPYC, Intel Xeon)."]}